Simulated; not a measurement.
{"formula": "K3Tl3CdI8", "space_group": "R-3m", "property": "electric field gradients and quadrupole couplings", "method": {"name": "r²SCAN+rVV10", "program": "dft", "known_error": "In our tests on 74 crystals, 83 quadrupole couplings of various elements lay typically 10% from the measured ones, and within 25% four times in five, though small ones can be far off."}, "notes": ["The gradients are for atoms at rest. Vzz is the tensor's principal value of largest size. A coupling is the size of eQVzz/h, for the isotope's tabulated quadrupole moment Q (Stone, IAEA, INDC(NDS)-0833, 2021). A site's number counts its element's sites in the structure's order.", "Spin–orbit coupling is left out, which can move the gradients at and beside Tl and I. In our tests it moved some heavy elements' by next to nothing, and Bi's in Bi₂Se₃ by over half.", "We haven't compared a gradient at Tl with measurement, so the known error doesn't cover it.", "The remaining notes are on the crystal's structure and ground state.", "Without spin–orbit coupling, the gap in r²SCAN+rVV10 of a halide of Tl or Pb is typically about 10% too narrow.", "With spin–orbit coupling a gap in r²SCAN+rVV10 is usually too narrow, so it needn't be nearer the real one than the gap without."], "structure": {"cell": {"a": 9.791, "c": 24.044}, "sites": [["K", "9d", 0.5, 0, 0.5], ["Tl", "9e", 0.5, 0, 0], ["Cd", "3b", 0, 0, 0.5], ["I", "6c", 0, 0, 0.2493], ["I", "18h", 0.1462, 0.8538, 0.5731]], "relaxed_in": "r²SCAN+rVV10", "starting_structure": "a calculated one from the Alexandria database"}, "values": {"sites": {"K": {"Vzz_1e21_V_per_m2": 0.72, "asymmetry": 0.55, "isotope": "39K", "quadrupole_coupling_size_MHz": 1.05, "highest_NQR_line_MHz": 0.55}, "Tl": {"Vzz_1e21_V_per_m2": 4.45, "asymmetry": 0.69}, "Cd": {"Vzz_1e21_V_per_m2": -0.155, "asymmetry": 0.0}, "I1": {"Vzz_1e21_V_per_m2": 0.54, "asymmetry": 0.0, "Vzz_axis": "along c", "isotope": "127I", "quadrupole_coupling_size_MHz": 9.06, "highest_NQR_line_MHz": 2.72}, "I2": {"Vzz_1e21_V_per_m2": 15.2, "asymmetry": 0.03, "Vzz_axis": "towards a neighbouring Cd", "isotope": "127I", "quadrupole_coupling_size_MHz": 252, "highest_NQR_line_MHz": 75.7}}}, "ground_state": {"method": "r²SCAN+rVV10", "program": "dft", "energy_above_hull_meV_per_atom": 44, "magnetic_order": "none"}, "notes_on_the_results": {"notes": ["By Löwdin's projections, I1's p orbital along the axis of Vzz holds 1.83 electrons, and the two across it 1.83 each on average; I2's p orbital along the axis of Vzz holds 1.82 electrons, and the two across it 1.85 each on average. These counts move charge from anions to cations, so they compare only between sites with like neighbours, and to about 0.03 electron. In our tests an imbalance of under 0.2 electron followed the gradient poorly."]}, "run_times": {"this_property": ["r²SCAN+rVV10 single point with electric field gradients (15 atoms, 4×4×4 k-mesh): 50 s on 4 vCPUs (Intel Xeon).", "r²SCAN+rVV10 single point (15 atoms, 4×4×4 k-mesh): 63 s on 4 vCPUs (Intel Xeon).", "Together these used 7.5 vCPU-minutes."]}}